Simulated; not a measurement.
{"formula": "Nb2S9", "space_group": "P-1", "property": "large polarons", "method": {"name": "r²SCAN+rVV10, by Fröhlich's model and Feynman's solution of it, from the band masses, the Born charges and the vibrations at Γ, with the response to a field in r²SCAN", "program": "dft", "known_error": "In our tests on six simple semiconductors and halides, the electrons' coupling lay within 20% of the value that follows from measurements in five (listed by Devreese, arXiv:cond-mat/0004497) and was half of it in CuCl (whose measured phonon we took from memory), and holes, edges of d or f bands and compounds of Pb, Bi or Po weren't tested."}, "notes": ["Masses are in electron masses, at the polar phonons' energy from each band edge, and α is the Fröhlich coupling. The model leaves out short-range forces, which can trap a carrier whatever its α.", "Here k is in the reciprocal vectors of the cell that is given.", "The remaining notes are on the crystal's structure and ground state.", "The gap in r²SCAN+rVV10 is typically 20 to 30% too narrow, by our tests."], "caution": "Some of these results are doubtful; see the notes after them.", "structure": {"cell": {"a": 7.793, "b": 8.143, "c": 7.886, "alpha": 98.66, "beta": 91.12, "gamma": 94.31}, "sites": [["Nb", "2i", 0.0921, 0.1371, 0.1006], ["Nb", "2i", 0.4133, 0.3958, 0.3591], ["S", "2i", 0.0087, 0.5847, 0.7934], ["S", "2i", 0.0323, 0.8592, 0.1928], ["S", "2i", 0.0916, 0.3104, 0.4102], ["S", "2i", 0.1781, 0.0031, 0.8114], ["S", "2i", 0.2301, 0.4304, 0.084], ["S", "2i", 0.3503, 0.6933, 0.4632], ["S", "2i", 0.3978, 0.0927, 0.2061], ["S", "2i", 0.4258, 0.3343, 0.6635], ["S", "2i", 0.4398, 0.7371, 0.8947]], "relaxed_in": "r²SCAN+rVV10", "starting_structure": "a guess, made by putting other elements into another crystal's structure, and relaxing or resizing it with learned potentials"}, "values": {"electron_frohlich_coupling": 0.494, "electron_polaron_binding_meV": 12, "electron_polaron_mass_m_e": 1.7, "hole_frohlich_coupling": 0.609, "hole_polaron_binding_meV": 14, "hole_polaron_mass_m_e": 2.4, "mean_longitudinal_polar_phonon_meV": 24}, "ground_state": {"method": "r²SCAN+rVV10", "program": "dft", "energy_above_hull_meV_per_atom": 26, "magnetic_order": "none"}, "notes_on_the_results": {"notes": ["ε∞ is 6.49 and ε₀ is 7.21, and 1/ε∞ − 1/ε₀, as a mean over directions, is 0.0153. The longitudinal polar modes that screen most lie between 9 and 45 meV. One mean stands for them only roughly.", "Electrons, at a point near k = (0.37, 0.41, 0.3): the conductivity mass is 1.6, and α uses ⟨√m⟩² = 1.8. Summed over the polar modes, α is 0.49, and with a mean phonon of 24 meV the length √(ħ/2mω) is 9.5 Å. The polaron is bound by 11.9 meV, and its mass is 1.7. With the band's anisotropy, the coupling is taken to add to the polaron's mass as α = 0.60 would in a round band. By direction and band, the masses run from about 0.87 to 4.1 or more, so one mass stands for them only roughly. Another valley at Γ, 0.11 eV further from the gap, is left out.", "Holes, at the zone-boundary point k = (0, 0.5, −0.5): the conductivity mass is 2.1, and α uses ⟨√m⟩² = 2.3. Summed over the polar modes, α is 0.61, and with a mean phonon of 23 meV the length √(ħ/2mω) is 8.4 Å. The polaron is bound by 14.2 meV, and its mass is 2.4. By direction and band, the masses run from about 1.3 to 5.6 or more, so one mass stands for them only roughly.", "With so narrow a calculated gap, ε∞ and a light band's mass can be far off, and the polarons' values with them."]}, "run_times": {"this_property": ["r²SCAN+rVV10 finite-difference Γ-point phonons with their ground state (22 atoms, 48 k-points): 10 min on 16 vCPUs (AMD EPYC).", "r²SCAN DFPT permittivity and Born charges with their ground state (22 atoms, 48 k-points, further k-points of its own for the field's response): 69 s on 16 vCPUs (AMD EPYC).", "r²SCAN+rVV10 single point with band energies, 6 runs (22 atoms, 3×3×3 k-mesh): from 5 s (bands at 1 k-point) to 35 s (bands at 393 k-points) on 16 vCPUs (AMD EPYC), summing to 84 s.", "Together these used 3.4 vCPU-hours."]}}